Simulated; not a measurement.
{"formula": "V5Se4", "space_group": "C2/m", "property": "thermal expansion", "method": {"name": "the quasi-harmonic approximation to first order (Grüneisen's relation), by finite displacements in r²SCAN", "program": "The DFT code for the forces and stresses, with our own scripts for the phonons and their sums", "known_error": "In our test of r²SCAN on 24 metals, mostly elements, the mean coefficient near 300 K was typically 10% from the measured one, and nine in ten were within 27%, while along an axis r²SCAN and PBEsol differed by up to 7 × 10⁻⁶/K in seven metals, and by 17 in a layered one."}, "notes": ["The phonons are frozen waves at 4 special wavevectors, in supercells of up to 36 atoms, with the crystal pulled and pushed by up to 0.8%.", "The modes and the stiffness are kept as at 0 K, so above 300 K a real crystal's coefficient usually rises further than these do.", "The full quasi-harmonic approximation, which lets the crystal soften as it swells, is no surer than the first order. Here the full approximation takes each frequency as a straight line in the strain. In our test on seven cubic crystals, a fifth to a third of its rise over the first-order value came from that simplification.", "The listed modes are at the volume of 0 K, and their Grüneisen parameters are for pressure from all sides. A single mode's is less sure than a group's, above all at a low frequency.", "In a metal the axes are much less sure than their mean.", "Left out are defects, melting and other changes of phase, and any anharmonicity beyond the modes' shift with strain.", "The spins are held in their order of 0 K at every temperature, so the change of volume as that order is lost, as in Invar, is left out too, as is their heat capacity.", "Heat's excitation of an ion's low-lying d or f levels isn't calculated, so where such levels are unequally filled the axes can be far off.", "In our test of r²SCAN on magnetic metals, the mean coefficient was 1% too high for Fe, 18% too high for Co, 19% too low for Ni (against values from memory), and 2.4 times the measured one for Cr, which is near its Néel point.", "A mean coefficient is over the directions, and at one temperature unless a range is named. The bulk moduli are Reuss's bound. Those at 0 and 300 K are the static lattice's at those temperatures' volumes, so they have only the softening that comes from swelling. The modes are grouped by frequency, and their Grüneisen parameters are weighted by heat capacity. Those, the thermal pressures and any compliances are at the volume of 0 K with zero-point motion, and the mean coefficient is the thermal pressure over three times the modulus there.", "Wavevectors q are in the reciprocal axes of the conventional cell.", "The remaining notes are on the crystal's structure and ground state.", "r²SCAN can give a metal moments that are too large, or that the real one lacks, and can choose the wrong order.", "r²SCAN's large moments on V made several metals' volumes over 5% too large in our tests."], "caution": "Some of these results are doubtful; see the notes after them.", "values": {"mean_linear_expansion_at_300_K_1e-6_per_K": 13.1, "expansion_by_axis_at_300_K_1e-6_per_K": {"a": 18.6, "b": 7.5, "c": 20}, "principal_expansions_at_300_K_1e-6_per_K": [7.5, 10.3, 21], "mean_linear_expansion_by_temperature_1e-6_per_K": {"100 K": 8.0, "200 K": 12.0, "300 K": 13.1, "400 K": 13.5, "500 K": 13.7, "700 K": 13.8, "1000 K": null, "1300 K": null}, "mean_linear_expansion_from_300_to_1000_K_1e-6_per_K": null, "fully_quasi_harmonic_expansion_at_300_K_1e-6_per_K": 13.9, "electrons_part_of_expansion_1e-6_per_K": -0.1, "mean_gruneisen_parameter_at_300_K": 1.1, "mean_frequency_by_third_of_the_modes_cm-1": {"lowest": 116, "middle": 189, "highest": 255}, "gruneisen_parameter_by_third_of_the_modes": {"lowest": 1.0, "middle": 1.2, "highest": 1.2}, "part_of_mean_expansion_by_third_of_the_modes_1e-6_per_K": {"lowest": 4.1, "middle": 4.6, "highest": 4.4}, "thermal_pressure_at_300_K_MPa_per_K": 2.3, "zero_point_swelling_percent_of_volume": 0.57, "volume_at_300_K_Å3_per_atom": 18.63, "density_at_300_K_g_per_cm3": 5.65, "static_bulk_modulus_GPa": 60, "bulk_modulus_at_0_K_GPa": 58, "bulk_modulus_at_300_K_GPa": 56, "heat_capacity_at_constant_pressure_at_300_K_J_per_K_mol_atoms": 23.6, "specific_heat_at_300_K_J_per_g_K": 0.372, "electrons_part_of_heat_capacity_J_per_K_mol_atoms": 0.1, "calculated_wavevectors": [{"at": "q = (1/2, 0, −1/2)", "percent_of_zone": 25.0, "modes_as_cm-1_and_gruneisen_parameter": [[46, 1.1], [55, 1.6], [64, 2.2], [95, 1.0], [115, 1.0], [128, 0.7], [129, 1.0], [142, 1.1], [150, 1.1], [155, 1.1], [158, 0.9], [174, 0.73], [179, 1.18], [194, 1.27], [199, 1.62], [203, 1.36], [213, 1.51], [220, 1.12], [224, 1.19], [229, 1.25], [232, 1.02], [238, 1.48], [243, 1.09], [251, 1.32], [253, 1.04], [287, 1.02], [314, 0.92]]}, {"at": "q = (1/2, 0, 0)", "percent_of_zone": 25.0, "modes_as_cm-1_and_gruneisen_parameter": [[46, 1.1], [52, 1.7], [70, 1.3], [95, 1.5], [117, 0.9], [127, 1.1], [128, 0.7], [136, 0.9], [148, 1.1], [154, 1.0], [166, 0.9], [175, 0.79], [179, 1.17], [188, 1.68], [198, 1.12], [205, 1.78], [213, 1.26], [222, 1.1], [223, 1.08], [231, 1.44], [232, 1.08], [239, 1.46], [240, 1.12], [251, 0.98], [253, 1.28], [287, 1.04], [314, 0.9]]}, {"at": "q = (0, 1/2, 0)", "percent_of_zone": 25.0, "modes_as_cm-1_and_gruneisen_parameter": [[110, 0.7], [117, 0.6], [121, 0.9], [125, 0.9], [133, 0.8], [139, 0.9], [140, 0.7], [145, 0.7], [145, 0.8], [152, 0.8], [159, 1.0], [171, 0.95], [187, 1.11], [194, 1.17], [201, 1.37], [205, 1.14], [212, 1.45], [222, 1.27], [223, 1.55], [231, 1.33], [235, 1.35], [236, 1.4], [252, 0.96], [259, 1.14], [265, 1.14], [296, 0.94], [318, 0.94]]}, {"at": "q = (0, 1/2, 1/2)", "percent_of_zone": 25.0, "modes_as_cm-1_and_gruneisen_parameter": [[107, 0.5], [114, 0.7], [120, 0.9], [125, 0.7], [134, 1.0], [136, 0.9], [143, 0.8], [147, 0.7], [147, 1.0], [154, 0.8], [155, 0.7], [172, 0.96], [191, 1.1], [193, 1.27], [202, 1.24], [204, 1.27], [211, 1.37], [219, 1.42], [224, 1.49], [227, 1.25], [236, 1.38], [238, 1.36], [253, 1.06], [259, 1.09], [264, 1.12], [296, 0.94], [318, 0.93]]}]}, "structure": {"cell": {"a": 12.832, "b": 3.817, "c": 9.035, "beta": 131.63}, "sites": [["V", "2a", 0, 0, 0], ["V", "4i", 0.3078, 0, 0.6912], ["V", "4i", 0.4053, 0, 0.0727], ["Se", "4i", 0.0652, 0, 0.339], ["Se", "4i", 0.2628, 0, 0.1903]], "relaxed_in": "r²SCAN", "starting_structure": "a calculated one from the Materials Project"}, "ground_state": {"method": "r²SCAN", "program": "dft", "energy_above_hull_meV_per_atom": 63, "magnetic_order": "antiferromagnetic"}, "notes_on_the_results": {"notes": ["The wavevectors were chosen by the learned potential PET-OMat, which gives 5.9 × 10⁻⁶/K for the mean coefficient, on a structure that the potential relaxed and DFT didn't. DFT's coefficient is far from that, so how much is missed by sampling so few wavevectors isn't known.", "By 1000 K its length in one direction has changed by over 1.7%, beyond which this first-order theory isn't trusted. At face value, and if the crystal stays solid, its mean coefficients in 10⁻⁶/K are 13.8 at 1000 K, 13.7 at 1300 K and an average of 13.7 from 300 to 1000 K, none of which is counted as a result.", "The Grüneisen parameter of each group of modes may be off by 0.4 or more.", "No mode at these wavevectors has a negative Grüneisen parameter.", "In so low a symmetry the expansion's principal directions needn't be the cell's axes. That of the lowest coefficient lies at 90° to a, 0° to b and 90° to c, and that of the highest at 30° to a, 90° to b and 18° to c. At the rate that holds at 300 K, β changes by +0.47° for each 1000 K.", "In DFT the crystal has no imaginary mode at the wavevectors that were calculated for these numbers, near the volume that zero-point motion gives it. The electrons are smeared by 0.25 eV, which can hide an instability that comes from states near the Fermi level. The crystal is stable throughout the zone in the learned potential PET-OMat, on a structure that the potential relaxed and DFT didn't.", "A separate calculation of its harmonic spectrum, by frozen waves, found no imaginary mode at its own wavevectors.", "The remaining notes are on the crystal's structure and ground state.", "The crystal's relaxation began in space group I4/m with 9 atoms in the primitive cell, and didn't keep that symmetry.", "The ground state's bands, in r²SCAN, touch or overlap only slightly, and that functional can close a real gap."]}, "run_times": {"this_property": ["The learned potential PET-OMat, relaxation, and quasi-harmonic phonons in supercells (9-atom unit cell): 89 s on 4 vCPUs (AMD EPYC).", "r²SCAN single point, 304 runs (spin-polarised): from 25 s (18 atoms, 192 k-points) to 5.0 min (36 atoms, 60 k-points) on 16 vCPUs, summing to 11 h.", "Together these used 174 vCPU-hours."]}}